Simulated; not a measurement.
{"formula": "ZrNbMn2", "space_group": "I4/mmm", "property": "relaxed structure and formation energy", "method": {"name": "r²SCAN", "program": "dft", "known_error": "On magnetic metals in our tests, it missed measured formation enthalpies by 0.08 eV per atom and volumes by 2% on average. Its competing phases and elements may have used any of our builds. Put on one zero, their energies agreed within 0.13 meV per atom in nine of ten, but about one magnetic run in fifty ended in another state."}, "notes": ["A learned potential took the relaxation's first steps, and DFT finished it. No distortion of lower symmetry was looked for, except any that an order of spins or orbitals brings, so the crystal may be unstable against one.", "The hull is built from a list of measured and predicted phases of these elements, in the same method. Most of those were relaxed by a learned potential and then loosely by DFT, which in a few left the potential's cell as it was.", "In our tests the cohesive energies of 22 transition metals missed by 0.4 eV per atom on average, and a compound carries its elements' errors in proportion.", "The states at the Fermi level are averaged over about 0.1 eV.", "The formation energy is relative to ω-Zr (lower in r²SCAN than its usual form), bcc Nb and antiferromagnetic δ-Mn (lower in r²SCAN than its usual form).", "r²SCAN can give a metal moments that are too large, or that the real one lacks, and can choose the wrong order.", "r²SCAN's large moments on Mn made several metals' volumes over 5% too large in our tests."], "caution": "Some of these results are doubtful; see the notes after them.", "structure": {"cell": {"a": 4.189, "c": 7.916}, "sites": [["Zr", "2a", 0, 0, 0], ["Nb", "2b", 0, 0, 0.5], ["Mn", "4d", 0, 0.5, 0.25]], "relaxed_in": "r²SCAN", "before_relaxation": {"source": "a calculated one from the Alexandria database", "space_group": "Fm-3m", "cell": {"a": 6.256}, "sites": [["Zr", "4a", 0, 0, 0], ["Nb", "4b", 0.5, 0.5, 0.5], ["Mn", "8c", 0.25, 0.25, 0.25]]}}, "values": {"formation_energy_eV_per_atom": -0.001, "energy_above_hull_meV_per_atom": 127, "cohesive_energy_eV_per_atom": 4.65, "band_gap_eV": 0.0, "states_at_fermi_level_per_eV_per_atom": 0.49, "unenhanced_sommerfeld_coefficient_mJ_per_K2_per_mol_of_atoms": 1.15, "density_g_per_cm3": 7.03, "volume_Å3_per_atom": 17.36, "magnetic_order": "antiferromagnetic", "kind_of_order_is_decided_in_this_method": true, "net_moment_μB_per_formula_unit": 0.0, "dimensions_of_bonding": 3, "is_polar": false, "nearest_neighbours_Å": {"Nb–Mn": 2.88, "Zr–Mn": 2.88}, "neighbours": {"Zr": "8 Mn at 2.88 Å and 4 Nb at 2.96 Å [cuboctahedron]", "Nb": "8 Mn at 2.88 Å and 4 Zr at 2.96 Å [cuboctahedron]", "Mn": "4 Zr at 2.88 Å, 4 Nb at 2.88 Å and 4 Mn at 2.96 Å [cuboctahedron]"}, "lowest_mixture_of_other_formulas": [{"formula": "ZrMn2", "space_group": "P6_3/mmc", "share_of_atoms": 0.75, "formation_energy_eV_per_atom": -0.171, "structure_is_from": "the Materials Project"}, {"formula": "Nb", "share_of_atoms": 0.25}], "energy_above_that_mixture_meV_per_atom": 127}, "notes_on_the_results": {"notes": ["The crystal's relaxation began in space group Fm-3m with 4 atoms in the primitive cell, and didn't keep that symmetry.", "No other structure of this formula was found to lie lower.", "Against the structure on which the magnetic orders were first compared, the lowest one's relaxation strains the crystal by up to 17.4%."]}, "run_times": {"relaxation_and_ground_state": ["The learned potential PET-OMat, first guess at the structure, which DFT may not use (4 atoms): 8 s on 4 vCPUs (Intel Xeon).", "r²SCAN single point, 19 runs: from 4 s (4 atoms, 9×9×9 k-mesh, light settings) to 28 s (8 atoms, 432 k-points, spin-polarised, light settings) on 4 vCPUs (Intel Xeon), summing to 4.5 min.", "r²SCAN single point (8 atoms, 2,048 k-points, spin-polarised): 17 s on 16 vCPUs (AMD EPYC).", "r²SCAN relaxation, 2 runs (4 atoms, spin-polarised): 9 s (8×8×8 k-mesh, 6 steps) and 12 s (9×9×9 k-mesh, 5 steps) on 4 vCPUs (Intel Xeon).", "r²SCAN relaxation, 6 runs (spin-polarised): from 7 s (8 atoms, 294 k-points, 2 steps) to 17 s (4 atoms, 15×15×15 k-mesh, 5 steps) on 16 vCPUs, summing to 67 s.", "r²SCAN single point, 6 runs (spin-polarised, light settings): from 10 s (4 atoms, 9×9×9 k-mesh) to 66 s (8 atoms, 512 k-points) on 4 vCPUs (Intel Xeon), summing to 3.0 min.", "r²SCAN single point with band energies (8 atoms, 2,048 k-points, bands at 165 k-points, spin-polarised): 45 s on 16 vCPUs (Intel Xeon).", "Together these used 66 vCPU-minutes."]}}